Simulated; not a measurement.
{"formula": "Rb2ZnPd2O6", "space_group": "C2/m", "property": "refractive index and optical absorption", "method": {"name": "r²SCAN by independent particles, moved to HSE06's gap, without excitons, local fields, phonons or spin–orbit coupling", "program": "dft", "known_error": "In our tests on 54 crystals with direct gaps over 1.2 eV, it missed the refractive index measured below the gap by 3% on average, while Abbe numbers were about a quarter too high, and absorption near the edge was often only half the measured."}, "notes": ["If this gap lies between the filled and the empty d levels of Pd, excitations within that shell can absorb light far below it.", "The onsets share the error of HSE06's gap. We have no test on such crystals, and in our tests on nine compounds of Pd, Pt or Ir without moments, none an oxide, fluoride or chloride, HSE06 missed the measured gap by 0.3 eV on average, either way.", "Coordinates of k are in the reciprocal axes of the conventional cell.", "The remaining notes are on the crystal's structure and ground state.", "The gap of an oxide of Zn, Cd, In or tetravalent Sn in r²SCAN is often half the real one."], "values": {"refractive_index_at_long_wavelengths": 2.29, "electronic_permittivity": 5.24, "refractive_index_at_589_nm": 2.44, "refractive_index_at_589_nm_by_polarisation": {"perpendicular to the ab plane": 2.15, "along a": 2.57, "along b": 2.57}, "birefringence_at_long_wavelengths": 0.343, "birefringence_at_589_nm": 0.427, "abbe_number": 10, "onset_of_direct_absorption_at_1_per_μm_eV": 3.0, "onset_above_band_gap_eV": 0.04, "onset_of_direct_absorption_at_10_per_μm_eV": 3.46, "direct_absorption_at_589_nm_per_μm": 0, "efficiency_of_an_ideal_solar_cell_0.5_μm_thick_by_direct_absorption_percent": 4.4}, "structure": {"cell": {"a": 5.366, "b": 9.33, "c": 6.576, "beta": 104.9}, "sites": [["Rb", "4g", 0, 0.1651, 0], ["Zn", "2c", 0, 0, 0.5], ["Pd", "4h", 0, 0.3339, 0.5], ["O", "4i", 0.2964, 0, 0.3385], ["O", "8j", 0.2224, 0.1727, 0.659]], "relaxed_in": "r²SCAN", "starting_structure": "a guess, made by putting other elements into another crystal's structure, and relaxing or resizing it with learned potentials"}, "ground_state": {"method": "r²SCAN", "program": "dft", "energy_above_hull_meV_per_atom": 0, "magnetic_order": "none"}, "notes_on_the_results": {"notes": ["Every transition is moved up by 1.29 eV, which makes the least direct gap 2.99 eV, as in HSE06. The band gap in HSE06 is 2.97 eV, and without phonons nothing is absorbed between the two.", "The transition across r²SCAN's least direct gap, at a point near k = (0.62, 0.01, −0.44), is weak: its Kane energy 2|p|²/m is 0.06 eV, as a mean over polarisations. The first transition at that point whose mean Kane energy is 1 eV or more lies 1.84 eV higher.", "Some polarisation reaches 1 per μm at 3.00 eV, and at 3.15 eV all of them do, a spread of 0.15 eV. The first polarisation lies along b and the last at 6° from c, 90° apart.", "Up to 10 eV, the mean ε₂, smoothed by 0.1 eV, has peaks of 5.5 at 4.3 eV, 12 at 5.2 eV, 3.0 at 7.4 eV and 2.2 at 8.6 eV.", "Sunlight (AM1.5G) offers 2.1 mA/cm² above the band gap of 2.97 eV, of which a film 500 nm thick on a mirror, with no reflection at its front, absorbs 1.8. With only the radiative loss of a perfect absorber with that gap, a film's efficiency would be 4.4%."]}, "run_times": {"this_property": ["HSE06 single point with band energies (11 atoms, 75 k-points, bands at 10 k-points): 11 s on 16 vCPUs (AMD EPYC).", "r²SCAN single point with independent-particle optics (11 atoms, 96 k-points, 24-point k-mesh for the optics, 96 bands, k·p interpolation between the k-points): 60 s on 4 vCPUs (Intel Xeon).", "r²SCAN single point with independent-particle optics (11 atoms, 96 k-points, 1 k-point for the optics, 27 empty bands): 24 s on 4 vCPUs (Intel Xeon).", "Together these used 8.5 vCPU-minutes."]}}